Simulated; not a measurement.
{"material": "AlN with Be on 4.17% of the cation sites and Ge on 4.17% of the cation sites, stress-free", "wanted": "its permittivity, stiffness and piezoelectric constants", "series": ["AlN with 2 Be on cation sites and 2 X on cation sites, in a cell of 48 formula units, stress-free: the element X changes", "AlN with 2 X on cation sites and 2 Ge on cation sites, in a cell of 48 formula units, stress-free: the element X changes", "AlN with n Be on cation sites and n Ge on cation sites, in a cell of 48 formula units, stress-free: the number n changes"], "method": "Plane-wave PAW DFT in our DFT code, at 0 K, in a neutral periodic cell of 48 formula units, Al44Be2Ge2N48, with a smooth cutoff centred at 570 eV (510 in HSE06). Structures were searched with the learned potential PET-MAD, and relaxed on the forces of r²SCAN+rVV10. The cations are in one fixed quasi-random arrangement. The cell's a and c are relaxed, and it keeps its hexagonal shape. Values in r²SCAN, PBEsol, LDA and HSE06 are each relaxed again in that functional, on its own lattice. Gaps are between the last filled and the first empty level on four k-points that include Γ, after a search for lower electronic states. Optical permittivities and Born charges are by perturbation theory, on k-points that our DFT code refines. The ions' harmonic response, the stiffness and the Berry phases are by finite differences on the k-point (¼, ¼, ¼), and in HSE06 on those four points.", "definitions": "Permittivities are relative and at fixed strain, stiffnesses are at fixed field, and piezoelectric constants are the proper ones. All are those of one domain, with no part from moving walls, hopping defects or a change of phase. Axis 3 is c, from a cation to the anion that it bonds along c, and the tensors are averaged about it. d33f = e33/C33 and e31f = e31 − e33·C13/C33 are a clamped film's, kt² = e33²/(e33² + ε₀·ε33·C33), and the sound speed is the longitudinal one at open circuit. The effective polar frequency is that at which one vibration with all the Born charges' strength would give the ions' part of the permittivity. The shifts are means along axis 3, for a field or a strain along it, and linearity is tested only there. Coordinations are Hoppe's effective ones.", "known_errors": ["Mean errors of r²SCAN+rVV10 against measurements at room temperature, with marks that were set beforehand: undoped wurtzites' stiffness, 5% on 15 values (mark 10%); undoped wurtzites' piezoelectric constants, 17% on 6 values (mark 20%); undoped wurtzites' static permittivity, 8% on 5 values (mark 15%); AlScN's stiffness, 5% on 14 values (mark 10%) and 8% on 6 changes with doping (mark 50%); AlScN's piezoelectric constants e, 10% on 11 values (mark 20%) and 22% on 2 changes with doping (mark 50%); AlScN's piezoelectric constants d, 13% on 7 values (mark 30%); d33 in wurtzite alloys other than AlScN, 57% on 4 values (mark 30%), which misses; their gain in d33, 37% on 6 changes with doping (mark 50%); AlN alloys' coupling, 36% on 7 values (mark 30%) and 65% on 2 changes with doping (mark 50%), which misses; AlN alloys' sound speed, 6% on 5 values (mark 7%) and 20% on 3 changes with doping (mark 50%); AlN alloys' static permittivity, 19% on 8 values (mark 20%); wurtzites' optical permittivity, 12% on 11 values (mark 10%) and 37% on 5 changes with doping (mark 50%), which misses.", "For AlN and its alloys alone, the sizes were off by these amounts: static permittivity −35 to +15% (9 values); constants e −13 to +24% (14 values); constants d −22 to +28% (9 values); coupling −4 to +94% (7 values); stiffness −16 to +14% (19 values); optical permittivity −6 to −3% (3 values).", "Most alloys' measured values are films' or resonators', and laboratories differ by up to about half, so that error may not all be the method's. Strained films, GaN's piezoelectric constants and hosts other than AlN, GaN and ZnO weren't checked against measurements.", "Against denser k-meshes, in three alloys, the semilocal permittivities, stiffnesses and e33 moved by 0.2% at most, and the shears' e by under 2%.", "In 8 polar cells VASP, along our DFT code's patterns of shifts, differed on average by 12.6% in the ions' part of ε33, 1.2% in e33 and 0.3% in C33.", "In 12 nitride alloys, the standard deviation between two or three quasi-random arrangements was 0 to 8% in e33, 1 to 12% in d33f and 0 to 5% in ε33."], "phases": {"wurtzite": {"static_permittivity_33": {"r²SCAN+rVV10": 9.36, "r²SCAN": 9.39, "PBEsol": 10.0, "LDA": 9.73, "HSE06": 9.34}, "static_permittivity_11": {"r²SCAN+rVV10": 7.97, "r²SCAN": 8.0, "PBEsol": 8.47, "LDA": 8.26, "HSE06": 7.94}, "optical_permittivity_33": {"r²SCAN+rVV10": 4.45, "r²SCAN": 4.43, "PBEsol": 4.85, "LDA": 4.74, "HSE06": 4.37}, "optical_permittivity_11": {"r²SCAN+rVV10": 4.25, "r²SCAN": 4.24, "PBEsol": 4.61, "LDA": 4.52, "HSE06": 4.19}, "e33_C_per_m2": {"r²SCAN+rVV10": 1.44, "r²SCAN": 1.4, "PBEsol": 1.53, "LDA": 1.59, "HSE06": 1.47}, "e31_C_per_m2": {"r²SCAN+rVV10": -0.56, "r²SCAN": -0.54, "PBEsol": -0.61, "LDA": -0.64, "HSE06": -0.57}, "e15_C_per_m2": {"r²SCAN+rVV10": -0.29, "r²SCAN": -0.27, "PBEsol": -0.32, "LDA": -0.34, "HSE06": -0.29}, "d33_pm_per_V": {"r²SCAN+rVV10": 4.8, "r²SCAN": 4.6, "PBEsol": 5.7, "LDA": 5.7, "HSE06": 5.0}, "d31_pm_per_V": {"r²SCAN+rVV10": -2.0, "r²SCAN": -1.9, "PBEsol": -2.4, "LDA": -2.4, "HSE06": -2.0}, "d15_pm_per_V": {"r²SCAN+rVV10": -2.4, "r²SCAN": -2.2, "PBEsol": -2.9, "LDA": -2.9, "HSE06": -2.4}, "d33f_pm_per_V": {"r²SCAN+rVV10": 3.75, "r²SCAN": 3.63, "PBEsol": 4.3, "LDA": 4.28, "HSE06": 3.85}, "e31f_C_per_m2": {"r²SCAN+rVV10": -0.96, "r²SCAN": -0.91, "PBEsol": -1.06, "LDA": -1.11, "HSE06": -0.98}, "thickness_coupling_kt2_percent": {"r²SCAN+rVV10": 6.1, "r²SCAN": 5.7, "PBEsol": 6.9, "LDA": 7.3, "HSE06": 6.4}, "C33_GPa": {"r²SCAN+rVV10": 385, "r²SCAN": 384, "PBEsol": 355, "LDA": 372, "HSE06": 382}, "C11_GPa": {"r²SCAN+rVV10": 406, "r²SCAN": 404, "PBEsol": 376, "LDA": 394, "HSE06": 404}, "C12_GPa": {"r²SCAN+rVV10": 138, "r²SCAN": 135, "PBEsol": 134, "LDA": 141, "HSE06": 139}, "C13_GPa": {"r²SCAN+rVV10": 105, "r²SCAN": 103, "PBEsol": 105, "LDA": 111, "HSE06": 108}, "C44_GPa": {"r²SCAN+rVV10": 122, "r²SCAN": 122, "PBEsol": 110, "LDA": 115, "HSE06": 122}, "sound_speed_along_c_km_per_s": {"r²SCAN+rVV10": 10.98, "r²SCAN": 10.97, "PBEsol": 10.63, "LDA": 10.78, "HSE06": 10.95}, "gap_eV": {"r²SCAN+rVV10": 4.47, "r²SCAN": 4.48, "PBEsol": 3.75, "LDA": 4.01, "HSE06": 5.28}, "lattice_constants_A": {"r²SCAN+rVV10": [3.095, 4.963], "r²SCAN": [3.098, 4.969], "PBEsol": [3.103, 4.972], "LDA": [3.079, 4.933], "HSE06": [3.096, 4.957]}, "what_explains_them_in_r²SCAN+rVV10": {"c_over_a": 1.604, "mean_u": 0.3812, "least_and_most_buckling_of_a_column_A": [0.57, 0.64], "volume_per_cation_site_A3": 20.58, "density_g_per_cm3": 3.4, "by_element": {"Al": {"coordination": 4.0, "bond_A": 1.886, "bader_charge_e": 2.5, "born_charge_11_33_e": [2.53, 2.69], "shift_against_N_pm_per_MV_per_cm": 0.21, "shift_against_N_pm_per_percent_of_strain": 0.94}, "Be": {"coordination": 4.0, "bond_A": 1.825, "bader_charge_e": 1.73, "born_charge_11_33_e": [1.81, 1.85], "shift_against_N_pm_per_MV_per_cm": 0.25, "shift_against_N_pm_per_percent_of_strain": -0.03}, "Ge": {"coordination": 4.0, "bond_A": 1.871, "bader_charge_e": 2.07, "born_charge_11_33_e": [2.97, 3.15], "shift_against_N_pm_per_MV_per_cm": 0.2, "shift_against_N_pm_per_percent_of_strain": 0.82}, "N": {"coordination": 4.0, "bond_A": 1.884, "bader_charge_e": -2.45, "born_charge_11_33_e": [-2.52, -2.68]}}, "effective_polar_frequency_11_33_per_cm": [668, 616], "ions'_part_of_the_permittivity_33": {"linear": 4.91, "between fields of ±1 MV/cm": 4.91}, "with_the_ions_clamped": {"e33_C_per_m2": -0.45, "C33_GPa": 478}, "ions'_part_of_e33_C_per_m2": {"linear": 1.89, "between strains of ±0.5%": 1.89}}}}, "changes": {"from": "AlN, stress-free", "the wurtzite phase's static permittivity along c": {"r²SCAN+rVV10": 0.21, "r²SCAN": 0.22, "PBEsol": 0.21, "LDA": 0.2, "HSE06": 0.19, "methods_agree_on_the_sign": "yes"}, "the wurtzite phase's e33, in C/m²": {"r²SCAN+rVV10": -0.07, "r²SCAN": -0.06, "PBEsol": -0.06, "LDA": -0.05, "HSE06": -0.06, "methods_agree_on_the_sign": "yes"}, "the wurtzite phase's d33 with its plane clamped, in pm/V": {"r²SCAN+rVV10": -0.17, "r²SCAN": -0.18, "PBEsol": -0.18, "LDA": -0.15, "HSE06": -0.17, "methods_agree_on_the_sign": "yes"}, "the wurtzite phase's thickness coupling kt², in %": {"r²SCAN+rVV10": -0.7, "r²SCAN": -0.7, "PBEsol": -0.7, "LDA": -0.6, "HSE06": -0.7, "methods_agree_on_the_sign": "yes"}, "the wurtzite phase's C33, in GPa": {"r²SCAN+rVV10": 1, "r²SCAN": 0, "PBEsol": 1, "LDA": 1, "HSE06": 1, "methods_agree_on_the_sign": "too close to tell"}}, "r²SCAN+rVV10_structure_of_the_wurtzite_phase": {"cell_A": [[9.284, 0.0, 0.0], [0.0, 10.72, 0.0], [0.0, 0.0, 9.926]], "fractional_positions": {"Al": "0.0010 0.9996 0.9992; 0.1679 0.2489 0.9992; 0.0002 0.1663 0.2495; 0.1677 0.4154 0.2473; 0.0040 0.0000 0.4999; 0.1698 0.2439 0.5007; 0.0001 0.1664 0.7499; 0.1677 0.4147 0.7508; 0.0001 0.4997 0.9995; 0.1668 0.7514 0.9988; 0.0025 0.6662 0.2512; 0.1693 0.9187 0.2545; 0.9990 0.5006 0.5021; 0.1669 0.7545 0.5014; 0.0004 0.6666 0.7502; 0.1700 0.9188 0.7459; 0.3332 0.0006 0.9976; 0.4991 0.2514 0.9950; 0.3342 0.1644 0.2536; 0.4973 0.4146 0.2467; 0.4973 0.2461 0.5049; 0.3359 0.1673 0.7462; 0.3358 0.4984 0.9960; 0.5000 0.7513 0.9961; 0.3313 0.6651 0.2479; 0.4978 0.9208 0.2549; 0.4976 0.7557 0.5022; 0.3347 0.6660 0.7508; 0.4975 0.9196 0.7459; 0.6657 0.0005 0.9991; 0.8331 0.2496 0.9992; 0.6656 0.1672 0.2497; 0.8349 0.4156 0.2504; 0.6626 0.0010 0.5004; 0.8333 0.2491 0.5008; 0.6641 0.1700 0.7495; 0.8301 0.4164 0.7500; 0.6640 0.4986 0.9923; 0.8329 0.7503 0.9966; 0.8328 0.9196 0.2515; 0.6657 0.4971 0.5068; 0.8351 0.7521 0.5020; 0.6645 0.6638 0.7501; 0.8324 0.9178 0.7495", "Be": "0.3333 0.0010 0.5040; 0.5035 0.4130 0.7536", "Ge": "0.3351 0.4982 0.5056; 0.6660 0.6663 0.2510", "N": "0.0003 0.9989 0.1908; 0.1674 0.2493 0.1909; 0.9999 0.1674 0.4399; 0.1692 0.4168 0.4411; 0.9996 0.9997 0.6906; 0.1660 0.2500 0.6903; 0.0001 0.1666 0.9411; 0.1667 0.4167 0.9410; 0.0003 0.5002 0.1915; 0.1671 0.7509 0.1910; 0.0006 0.6671 0.4412; 0.1720 0.9187 0.4432; 0.0002 0.4995 0.6916; 0.1676 0.7489 0.6911; 0.9999 0.6668 0.9416; 0.1668 0.9166 0.9386; 0.3336 0.9995 0.1878; 0.4997 0.2501 0.1886; 0.3344 0.1620 0.4426; 0.4981 0.4169 0.4387; 0.3337 0.0015 0.6856; 0.5003 0.2566 0.6931; 0.3330 0.1665 0.9388; 0.4996 0.4167 0.9357; 0.3334 0.5001 0.1890; 0.5013 0.7497 0.1912; 0.3337 0.6637 0.4406; 0.4953 0.9187 0.4428; 0.3372 0.4978 0.6921; 0.5001 0.7499 0.6907; 0.3334 0.6666 0.9413; 0.5000 0.9167 0.9389; 0.6659 0.9998 0.1908; 0.8330 0.2505 0.1905; 0.6662 0.1682 0.4402; 0.8326 0.4174 0.4408; 0.6666 0.0017 0.6909; 0.8338 0.2501 0.6909; 0.6669 0.1667 0.9408; 0.8336 0.4168 0.9414; 0.6662 0.5016 0.1896; 0.8314 0.7490 0.1913; 0.6655 0.6662 0.4403; 0.8329 0.9173 0.4412; 0.6617 0.4978 0.6937; 0.8320 0.7492 0.6914; 0.6664 0.6670 0.9413; 0.8332 0.9166 0.9412"}}, "run_times": ["one phase's search with PET-MAD, and its r²SCAN+rVV10 relaxations in our DFT code, 2 runs (96 atoms): 218 to 243 s each on 8 vCPUs (Intel Xeon).", "r²SCAN+rVV10 relaxations and responses to fields and strains, for 1 phase, in our DFT code (96 atoms): 1,650 s on 16 vCPUs (Intel Xeon).", "the phases relaxed again in r²SCAN, in our DFT code, with steps from PET-MAD (96 atoms): 54 s on 8 vCPUs (Intel Xeon).", "r²SCAN relaxations and responses to fields and strains, for 1 phase, in our DFT code (96 atoms): 654 s on 16 vCPUs (Intel Xeon).", "the phases relaxed again in PBEsol, in our DFT code, with steps from PET-MAD (96 atoms): 47 s on 8 vCPUs (AMD EPYC).", "PBEsol relaxations and responses to fields and strains, for 1 phase, in our DFT code (96 atoms): 330 s on 16 vCPUs (Intel Xeon).", "the phases relaxed again in LDA, in our DFT code, with steps from PET-MAD (96 atoms): 28 s on 8 vCPUs (Intel Xeon).", "LDA relaxations and responses to fields and strains, for 1 phase, in our DFT code (96 atoms): 346 s on 16 vCPUs (AMD EPYC).", "HSE06 relaxations and responses to fields and strains, for 1 phase, in our DFT code (96 atoms): 9,899 s on 16 vCPUs (Intel Xeon)."]}